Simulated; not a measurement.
{"material": "amorphous SiO₂/largely crystalline HfO₂ with an oxide layer of 75% Nd and 25% Mo", "family": "dipole layers between amorphous silica and largely crystalline hafnia", "design": {"dopant": "Nd", "codopant": "Mo", "share": 25}, "added_cations_1e14_per_cm2": {"Mo": 1.81, "Nd": 5.44}, "method": "Learned potentials made this structure. NEP89 quenched the two films, and PET-MAD relaxed them, and then, with every mass set to 25 u, melted the middle of the stack at 5000 K, held it at 3200 K for 4.5 ps, cooled it to 1400 K in 9 ps and then to 100 K, and relaxed it. r²SCAN in our DFT code at 500 eV (PAW, Γ point, dipole correction) then relaxed it for up to 12 steps, towards 0.12 eV/Å. Atoms tagged 0 stayed where the potentials put them, and those tagged 2 moved as one body. The undoped stacks' and crystalline oxides' values were calculated beforehand in our DFT code, with the same PAW files. A threshold shift is the vacuum step of a blank, which is the same stack with a layer of HfO₂, less this stack's. The learned potential is poor for open 4f shells, so it melted La in place of Nd, and only the DFT relaxation tells the two apart. There Nd is trivalent, with its 4f electrons held in the core, so their levels are left out of the gap.", "check_against_measurements": "This method missed its check: for six elements, differences between mean shifts were 0.32 V off, where 0.25 was allowed and predicting no change gives 0.44. That supports a large change's direction, and not its size. The other quantities are unchecked. No measured shift was compared for Mo. No measured shift was compared for Nd.", "limits": "There is no silicon channel, gate metal or fixed charge, and the layer was put at the interface by hand. The potentials have no explicit long-range electrostatics. PET-MAD's energies favour large dipoles more than r²SCAN's do, so it probably exaggerates differences between layers. The slab's free faces can set its gap. The melt's height is fixed by an assumed volume for each oxide, which the added thickness mostly repeats.", "note": "This is one small glass. Its step scatters from glass to glass by 0.6 to 1.2 V, depending on the layer, so only the mean of many is a prediction. A state's shares are as our DFT code divides it among the atoms, and another division would give other shares.", "caution": "Some of these results are doubtful; see the notes after them.", "zero_of_the_shifts": "The blank only adds HfO₂ to HfO₂, which should shift nothing, yet its vacuum step lies 0.26 ± 0.05 V from that of the stack with no layer, for an unknown cause. So the zero of these shifts is unsure by about that much, and those from the blank were mostly more negative than the measured ones.", "threshold_shift_of_all_cells_V": {"mean": -0.444, "standard_error": 0.076, "cells": 126, "mean_from_the_stack_with_no_layer": -0.181}, "r2SCAN": {"vacuum_step_hafnia_less_silica_eV": -0.949, "slab_gap_eV": 2.471, "highest_filled_state_shares": {"Si": 0.0, "O": 0.95, "Hf": 0.04, "Mo": 0.0, "Nd": 0.0}, "lowest_empty_state_shares": {"Si": 0.0, "O": 0.36, "Hf": 0.03, "Mo": 0.6, "Nd": 0.01}, "threshold_shift_V": -0.577, "largest_force_left_eV_per_angstrom": 0.702, "dopants": {"Mo": {"effective_coordination_number": 4.45, "oxygen_bond_angstrom": 1.83, "share_of_its_oxygens_on_Si": 0.0, "share_of_its_oxygens_on_Hf": 0.8}, "Nd": {"effective_coordination_number": 5.8, "oxygen_bond_angstrom": 2.392, "share_of_its_oxygens_on_Si": 0.3, "share_of_its_oxygens_on_Hf": 0.7}}, "Si_O_Si_bridges": 43, "oxygens_on_one_Si": 10, "O_O_bonds": 0}, "structure_from_the_learned_potentials": {"cell_angstrom": [10.5, 10.5, 30.0], "elements": "Si Si O O Si O Si O Si Si O O O O O O Si O O Si O O Si O O O O O Si O O O O Si O O Si Si O O Si O Si Si O O Si Si O O O O O O Si O O O O O O O Si O O Si O Si Si O O Si O O O Hf Hf O Hf Hf O Hf Hf O O O O O O Hf O O O O O O O O O Hf Hf O O O Hf Hf O O O Hf O O O O Hf O Hf O O Hf Hf O Hf Hf Hf Hf O O O O O Hf O Hf O O O O O Hf O O O Hf O O O O O O Mo Nd O O O O Nd Mo O O Nd Nd O Nd O O Nd", "tags": "10101111000111100010000110110000000110011110001110101001110001100001000111221222111212212211122122212112111212222121112212112121112222112121112211111111111111111111111", "positions_angstrom": [[9.21, 3.208, 11.418], [3.743, 7.962, 6.308], [8.191, 6.006, 12.702], [6.683, 7.696, 8.203], [9.398, 5.264, 13.524], [1.154, 7.77, 9.664], [5.913, 9.319, 12.18], [2.701, 5.617, 9.341], [7.82, 4.75, 7.361], [2.595, 2.684, 7.637], [5.491, 1.182, 6.474], [0.861, 9.66, 16.853], [2.307, 3.643, 12.007], [5.99, 0.053, 13.236], [5.954, 9.864, 10.616], [7.615, 5.301, 8.879], [2.109, 6.927, 8.617], [10.08, 1.79, 8.474], [6.468, 6.692, 10.669], [6.416, 6.373, 9.087], [4.412, 10.348, 8.436], [3.906, 3.559, 7.956], [4.159, 0.345, 6.9], [0.936, 1.114, 10.843], [7.279, 8.43, 12.331], [9.396, 4.462, 7.197], [4.838, 7.248, 14.802], [4.349, 1.289, 10.868], [6.806, 7.455, 6.591], [1.114, 6.364, 7.485], [6.284, 1.548, 8.971], [2.072, 2.208, 9.073], [2.573, 7.153, 5.456], [4.028, 4.717, 9.077], [5.128, 5.672, 8.424], [10.377, 3.454, 10.314], [10.069, 8.217, 9.775], [6.64, 1.864, 7.405], [7.368, 5.939, 6.335], [9.022, 1.511, 11.604], [10.196, 0.371, 11.626], [3.053, 4.426, 15.504], [0.933, 7.224, 14.511], [9.496, 8.738, 6.663], [3.752, 9.564, 6.008], [1.523, 3.654, 6.964], [3.927, 7.281, 13.46], [0.596, 2.188, 9.646], [4.464, 4.278, 10.576], [0.493, 5.216, 5.268], [8.913, 4.972, 15.021], [6.892, 3.44, 7.128], [9.743, 3.836, 12.808], [9.544, 8.254, 8.224], [1.056, 6.641, 5.893], [9.083, 7.236, 10.597], [7.726, 3.633, 11.12], [0.293, 0.283, 13.111], [3.296, 7.754, 7.872], [2.926, 1.389, 6.747], [8.011, 1.134, 7.008], [9.927, 9.591, 10.676], [3.746, 4.372, 12.076], [10.473, 7.84, 5.711], [5.292, 7.533, 5.975], [9.605, 1.288, 6.98], [10.063, 10.273, 6.598], [5.196, 0.518, 9.724], [0.107, 3.94, 6.26], [7.954, 8.522, 6.121], [10.096, 2.412, 5.871], [7.784, 7.076, 11.576], [0.597, 3.945, 18.984], [0.323, 0.852, 18.925], [1.879, 3.985, 22.915], [8.598, 0.484, 24.297], [4.315, 0.408, 20.644], [4.597, 7.489, 22.722], [3.352, 0.486, 24.307], [6.012, 2.235, 23.196], [2.836, 0.719, 18.024], [0.022, 0.205, 15.151], [8.614, 3.216, 16.042], [9.849, 3.988, 22.711], [5.81, 9.18, 21.05], [9.848, 0.486, 22.715], [4.648, 2.239, 24.673], [3.267, 9.21, 20.542], [4.597, 0.489, 22.719], [0.765, 5.736, 23.197], [8.01, 0.153, 19.689], [3.241, 2.182, 20.444], [2.264, 0.42, 15.201], [9.846, 7.487, 22.712], [1.878, 7.488, 22.917], [6.73, 8.627, 17.111], [9.896, 2.238, 24.671], [7.456, 9.237, 24.721], [7.455, 5.732, 24.726], [4.909, 7.775, 16.705], [6.012, 9.236, 23.199], [0.191, 7.292, 18.728], [8.771, 10.082, 15.815], [2.205, 2.236, 24.732], [9.841, 7.359, 20.529], [6.957, 2.002, 19.245], [0.591, 2.258, 21.064], [2.206, 9.236, 24.731], [0.596, 5.789, 21.106], [3.35, 7.486, 24.308], [7.127, 0.486, 22.905], [4.598, 3.993, 22.721], [1.877, 0.486, 22.918], [5.665, 5.702, 21.071], [0.765, 2.235, 23.2], [5.742, 2.163, 21.093], [9.776, 0.602, 20.537], [3.321, 5.703, 20.072], [9.897, 9.232, 24.671], [8.601, 7.482, 24.298], [9.887, 4.102, 20.603], [7.454, 2.233, 24.72], [1.65, 2.254, 19.166], [6.708, 9.178, 19.184], [0.764, 9.235, 23.2], [4.235, 7.446, 20.654], [7.128, 3.986, 22.906], [0.005, 8.54, 14.659], [5.697, 3.684, 19.035], [8.364, 4.478, 17.621], [7.124, 7.484, 22.913], [3.35, 3.986, 24.308], [9.896, 5.733, 24.668], [8.6, 3.983, 24.296], [3.047, 3.571, 18.089], [8.622, 5.613, 20.504], [4.647, 5.736, 24.683], [8.218, 7.914, 19.356], [2.204, 5.736, 24.728], [4.476, 4.013, 20.586], [5.514, 0.433, 19.0], [3.869, 5.888, 12.63], [4.649, 9.238, 24.677], [6.01, 5.733, 23.204], [7.438, 2.362, 14.614], [5.251, 7.64, 18.933], [0.238, 6.181, 13.475], [0.032, 9.256, 21.014], [8.578, 2.564, 20.297], [10.216, 2.071, 15.779], [4.172, 3.984, 16.702], [6.6, 0.452, 15.68], [4.549, 3.302, 13.026], [0.874, 6.619, 16.034], [5.027, 2.593, 16.144], [4.454, 9.775, 16.173], [9.466, 8.039, 16.802], [2.665, 10.029, 16.746], [4.544, 8.453, 12.484], [2.988, 8.177, 17.311], [6.482, 2.298, 12.411], [7.022, 5.678, 18.834], [7.51, 1.904, 17.351], [1.777, 5.912, 18.074], [4.992, 5.632, 17.074], [2.411, 7.639, 13.951], [2.775, 1.589, 12.569]]}, "structure_after_r2SCAN": {"cell_angstrom": [10.5, 10.5, 30.0], "elements": "Si Si O O Si O Si O Si Si O O O O O O Si O O Si O O Si O O O O O Si O O O O Si O O Si Si O O Si O Si Si O O Si Si O O O O O O Si O O O O O O O Si O O Si O Si Si O O Si O O O Hf Hf O Hf Hf O Hf Hf O O O O O O Hf O O O O O O O O O Hf Hf O O O Hf Hf O O O Hf O O O O Hf O Hf O O Hf Hf O Hf Hf Hf Hf O O O O O Hf O Hf O O O O O Hf O O O Hf O O O O O O Mo Nd O O O O Nd Mo O O Nd Nd O Nd O O Nd", "tags": "10101111000111100010000110110000000110011110001110101001110001100001000111221222111212212211122122212112111212222121112212112121112222112121112211111111111111111111111", "positions_angstrom": [[9.156, 3.097, 11.432], [3.743, 7.962, 6.308], [8.161, 5.934, 12.736], [6.683, 7.696, 8.203], [9.41, 5.162, 13.47], [1.152, 7.754, 9.667], [5.952, 9.226, 11.991], [2.715, 5.627, 9.355], [7.82, 4.75, 7.361], [2.595, 2.684, 7.637], [5.491, 1.182, 6.474], [1.021, 9.228, 16.459], [2.223, 3.401, 11.844], [5.955, -0.037, 13.042], [6.091, 9.794, 10.456], [7.615, 5.301, 8.879], [2.109, 6.927, 8.617], [10.08, 1.79, 8.474], [6.476, 6.639, 10.678], [6.416, 6.373, 9.087], [4.412, 10.348, 8.436], [3.906, 3.559, 7.956], [4.159, 0.345, 6.9], [0.922, 1.015, 10.739], [7.319, 8.373, 12.293], [9.396, 4.462, 7.197], [4.877, 6.933, 14.288], [4.403, 1.146, 10.887], [6.806, 7.455, 6.591], [1.114, 6.364, 7.485], [6.284, 1.548, 8.971], [2.072, 2.208, 9.073], [2.573, 7.153, 5.456], [4.028, 4.717, 9.077], [5.128, 5.672, 8.424], [10.334, 3.402, 10.354], [10.056, 8.148, 9.764], [6.64, 1.864, 7.405], [7.368, 5.939, 6.335], [9.005, 1.412, 11.571], [10.191, 0.296, 11.54], [3.25, 4.421, 15.605], [0.982, 7.112, 14.06], [9.496, 8.738, 6.663], [3.752, 9.564, 6.008], [1.523, 3.654, 6.964], [3.902, 7.15, 13.03], [0.598, 2.187, 9.645], [4.461, 4.084, 10.499], [0.493, 5.216, 5.268], [9.017, 4.935, 15.043], [6.892, 3.44, 7.128], [9.664, 3.677, 12.86], [9.544, 8.254, 8.224], [1.056, 6.641, 5.893], [9.104, 7.128, 10.587], [7.691, 3.561, 11.114], [0.413, 0.202, 12.966], [3.296, 7.754, 7.872], [2.926, 1.389, 6.747], [8.011, 1.134, 7.008], [9.864, 9.511, 10.645], [3.63, 4.172, 11.937], [10.473, 7.84, 5.711], [5.292, 7.533, 5.975], [9.605, 1.288, 6.98], [10.063, 10.273, 6.598], [5.247, 0.47, 9.687], [0.107, 3.94, 6.26], [7.954, 8.522, 6.121], [10.096, 2.412, 5.871], [7.81, 6.992, 11.572], [0.673, 3.604, 18.208], [0.355, 0.621, 18.177], [1.895, 3.655, 22.187], [8.614, 0.154, 23.569], [4.379, 0.129, 19.864], [4.613, 7.16, 21.993], [3.368, 0.156, 23.578], [6.029, 1.906, 22.468], [3.018, 0.294, 17.731], [0.121, -0.051, 14.968], [8.701, 2.909, 15.74], [9.865, 3.658, 21.982], [5.863, 8.89, 20.338], [9.864, 0.157, 21.986], [4.664, 1.909, 23.945], [3.329, 8.928, 19.802], [4.614, 0.16, 21.99], [0.781, 5.406, 22.468], [8.161, -0.151, 18.937], [3.275, 1.859, 19.947], [2.378, 0.208, 14.917], [9.863, 7.157, 21.983], [1.894, 7.158, 22.188], [6.84, 8.374, 16.466], [9.912, 1.909, 23.942], [7.472, 8.907, 23.992], [7.471, 5.402, 23.997], [5.061, 7.438, 16.164], [6.029, 8.906, 22.47], [0.205, 6.879, 18.056], [8.866, 9.867, 15.564], [2.221, 1.906, 24.004], [9.914, 7.004, 19.857], [7.173, 1.818, 18.707], [0.667, 1.954, 20.336], [2.222, 8.907, 24.003], [0.611, 5.39, 20.351], [3.366, 7.156, 23.58], [7.143, 0.156, 22.177], [4.614, 3.664, 21.993], [1.894, 0.156, 22.19], [5.692, 5.352, 20.347], [0.781, 1.906, 22.472], [5.788, 1.901, 20.342], [9.888, 0.257, 19.845], [3.355, 5.501, 19.376], [9.913, 8.902, 23.943], [8.618, 7.153, 23.569], [9.788, 3.751, 19.746], [7.47, 1.904, 23.991], [1.723, 1.95, 18.57], [6.828, 8.928, 18.53], [0.78, 8.905, 22.471], [4.274, 7.192, 19.954], [7.144, 3.656, 22.178], [-0.025, 8.374, 14.193], [5.737, 3.432, 18.298], [8.491, 3.655, 17.891], [7.14, 7.154, 22.185], [3.366, 3.656, 23.579], [9.912, 5.404, 23.94], [8.617, 3.654, 23.567], [3.318, 3.346, 17.89], [8.636, 5.351, 20.013], [4.663, 5.407, 23.954], [8.287, 7.568, 18.66], [2.22, 5.407, 23.999], [4.417, 3.676, 19.841], [5.695, 0.181, 18.293], [3.659, 5.755, 12.267], [4.665, 8.909, 23.949], [6.026, 5.404, 22.476], [7.524, 2.219, 14.273], [5.421, 7.302, 18.298], [0.261, 6.0, 13.116], [0.15, 8.909, 20.308], [8.644, 2.042, 20.077], [10.31, 1.884, 15.423], [4.563, 3.726, 16.504], [6.677, 0.135, 15.305], [4.434, 3.199, 12.976], [0.986, 6.463, 15.533], [5.036, 2.26, 15.717], [4.552, 9.444, 15.668], [9.494, 7.67, 16.27], [2.809, 9.654, 16.366], [4.569, 8.344, 12.119], [3.161, 7.802, 16.858], [6.327, 2.23, 12.256], [7.061, 5.432, 18.439], [7.604, 1.577, 16.792], [1.832, 5.509, 17.452], [5.629, 5.294, 16.425], [2.421, 7.647, 13.507], [2.728, 1.37, 12.491]]}, "notes_on_the_results": {"known_limit": "Where our DFT code holds a lanthanide's 4f shell in the core, it uses pslibrary's PAW files with an added f projector. That projector was set by agreement with VASP, so a repeat in VASP isn't wholly independent. "}, "run_times": ["melt and quench of 2 cells with the learned potential PET-MAD, 64 runs (167 atoms): 3,159 to 6,174 s each on 4 vCPUs (AMD EPYC).", "r²SCAN relaxation in our DFT code, 128 runs (167 atoms): 173 to 892 s each on 16 vCPUs (AMD EPYC, Intel Xeon).", "HSE06 single point in our DFT code, 4 runs (167 atoms): 528 to 905 s each on 16 vCPUs (AMD EPYC)."]}